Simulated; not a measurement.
{"formula": "CaBr2", "space_group": "Pnnm", "property": "orbital make-up of the electronic states", "method": {"name": "r²SCAN+rVV10, with Löwdin's projections of the states", "program": "our DFT code", "known_error": "In our tests on 61 crystals, our DFT code and VASP agreed within 0.05 eV on a centre and 1 point on a share nine times in ten, but another choice of orbitals often changes a share by 10 to 60% of itself, and typically moves a centre by 0.1 eV, or by 0.3 for an early metal's d and 0.7 for a metal's p."}, "notes": ["Our DFT code projects the states on free atoms' orbitals, made orthogonal by Löwdin's method, and our own script averages over energy, so counts and shares are approximate.", "A shell's centre is the mean energy of the middle 80% of its filled states, over all its element's atoms, and its marks are the means around their 10% and 90% points. Its count includes its share of the bonds, so a formally empty shell has one too.", "Energies are from the valence-band top, and states are counted down to −17 eV. A shell may have gaps between its marks, so its centre is a mean and needn't be a level. Weight in a distant band can pull a mark far out, and the centre too.", "The shares of the highest filled and the lowest empty state are means over any states that are degenerate with them. Those within 0.3 eV can differ, since a flatter band nearby can outweigh that state.", "The rest of the states lies in shells that aren't named, such as most elements' outer s, or in no orbital, as between the atoms. Most metals' empty p shells aren't projected on, so their neighbours' counts and shares take in part of that weight.", "The empty d shell of Ca is projected on for the shares, and not for the counts.", "The d shell of Ca is wide enough to take in part of the neighbours' states, so its weight in the filled states can be too high.", "These states are calculated without spin–orbit coupling, which would split Br 4p.", "The remaining notes are on the crystal's structure and ground state.", "A real form can lie above another if it is made at high pressure or temperature. DFT can also misrank two forms, as r²SCAN puts rutile above anatase, and hcp Co above bcc.", "The gap of a halide in r²SCAN+rVV10 is typically 25 to 35% too narrow, by our tests."], "structure": {"cell": {"a": 6.497, "b": 6.896, "c": 4.299}, "sites": [["Ca", "2a", 0, 0, 0], ["Br", "4g", 0.2562, 0.3432, 0]], "relaxed_in": "r²SCAN+rVV10", "starting_structure": "a measured one from the Crystallography Open Database"}, "values": {"filled_shells": {"Br 4p": {"electrons_per_atom": 5.8, "centre_eV": -1.2, "lower_mark_eV": -2.2, "upper_mark_eV": -0.3}}, "shares_within_0.3_eV_of_the_valence_band_top_percent": {"Br 4p": 97, "Ca 3d": 2, "the rest": 1}, "shares_within_0.3_eV_of_the_conduction_band_bottom_percent": {"Ca 3d": 84, "Br 4p": 2, "the rest": 14}, "shares_of_the_highest_filled_state_percent": {"Br 4p": 100}, "shares_of_the_lowest_empty_state_percent": {"Ca 3d": 82, "Br 4p": 1, "the rest": 17}}, "ground_state": {"method": "r²SCAN+rVV10", "program": "our DFT code", "energy_above_hull_meV_per_atom": 6, "magnetic_order": "none"}, "notes_on_the_results": {"notes": ["The remaining notes are on the crystal's structure and ground state.", "The crystal lies 6 meV per atom above another structure of this formula, one from Alexandria in space group R-3m."]}, "run_times": {"this_property": ["Our DFT code, r²SCAN+rVV10 single point with density of states, 2 runs (6 atoms, 96 k-points, 936-point k-mesh for the density of states): 9 to 10 s each on 16 vCPUs (AMD EPYC).", "Of these, the runs added for the analysis of the shells (methods run: r²SCAN+rVV10) used 2.7 vCPU-minutes.", "Of these, the runs added for the analysis of the band edges (methods run: r²SCAN+rVV10) used 2.4 vCPU-minutes.", "A calculation may also rest on runs that weren't added for it."]}}